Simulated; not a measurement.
{"formula": "CsPuWO6", "space_group": "Imma", "property": "effective masses", "method": {"name": "r²SCAN without spin–orbit coupling or phonons, as the bare bands' conductivity masses, averaged over each edge's carriers at 300 K", "program": "The DFT code and BoltzTraP2 26.3.1"}, "notes": ["A carrier's mass is the harmonic mean over directions.", "The distance to the next band is the least at one k-point, among the states within 0.1 eV of the edge.", "The masses are averaged over magnetic domains.", "The moments are held in their order, which a real crystal may have lost at 300 K. Another order, even of nearly the same energy, can halve or double a heavy mass.", "In reality an actinide's 5f bands are much changed by spin–orbit coupling and by correlation, which are left out, so the figures for any edge that is made of them are only a rough guide.", "The remaining notes are on the crystal's structure and ground state.", "A partly filled 5f shell has several states in r²SCAN, and a calculation can end in one that is up to 0.1 eV per atom above the lowest, with another gap and another ranking of the magnetic orders.", "r²SCAN puts the filled 5f levels of plutonium too high and the empty ones too low, so the real gap may be much wider than r²SCAN's, as it was by 1.5 to 2 eV in our tests of three dioxides.", "With spin–orbit coupling a gap in r²SCAN is usually too narrow, so it needn't be nearer the real one than the gap without.", "r²SCAN can choose the wrong magnetic order, or give one to a crystal that really has none."], "caution": "Some of these results are doubtful; see the notes after them.", "structure": {"cell": {"a": 7.426, "b": 7.707, "c": 10.764}, "sites": [["Cs", "4e", 0, 0.25, 0.6168], ["Pu", "4a", 0, 0, 0], ["W", "4c", 0.25, 0.25, 0.25], ["O", "4e", 0, 0.25, 0.296], ["O", "4e", 0, 0.25, 0.9235], ["O", "16j", 0.2044, 0.074, 0.1297]], "relaxed_in": "r²SCAN", "starting_structure": "a calculated one from the Alexandria database"}, "values": {"electron_mass_mₑ": 21, "electron_masses_by_direction_mₑ": {"along b": 12, "along c": 27, "along a": 47}, "electron_density_of_states_mass_mₑ": 8.6, "effective_density_of_conduction_states_at_300_K_per_cm3": 6.4e+20, "distance_to_the_next_conduction_band_of_its_spin_eV": 0.0, "hole_mass_mₑ": 4.2, "hole_masses_by_direction_mₑ": {"along b": 3.3, "along c": 3.6, "along a": 7.2}, "hole_density_of_states_mass_mₑ": 5.2, "effective_density_of_valence_states_at_300_K_per_cm3": 3e+20, "distance_to_the_next_valence_band_of_its_spin_eV": 0.0}, "ground_state": {"method": "r²SCAN", "program": "dft", "energy_above_hull_meV_per_atom": 59, "magnetic_order": "antiferromagnetic"}, "notes_on_the_results": {"notes": ["The gap of these bands, 1.05 eV, is well under HSE06's, 2.34, so their edges may be other states than the real ones, or have other shapes.", "The magnetic cell is twice as large as the crystal's primitive cell. That folds the bands, so the next band can be the same one, brought from another wavevector.", "The remaining notes are on the crystal's structure and ground state.", "The ground state's moments on plutonium are the spins alone, without the orbital moments that spin–orbit coupling brings. The real moments on plutonium, and their order, may be quite different, or they may vanish.", "In its magnetic order, a distortion shifts atoms by up to 0.03 Å, which is averaged out in the structure that is given.", "The ground state's band edges weren't searched for again with spin–orbit coupling, so its gap with that may be too wide."], "on_the_method": {"known_error": "We have no test on magnets or on bands as narrow as its electrons' and holes', whose masses depend strongly on the functional, and whose real carriers often hop as small polarons."}}, "run_times": {"this_property": ["r²SCAN single point with band energies, 7 runs (36 atoms, 64 k-points, spin-polarised): from 3.1 min (bands at 160 k-points) to 7.8 min (bands at 247 k-points) on 16 vCPUs, summing to 38 min.", "BoltzTraP2, band interpolation and Boltzmann transport (36 atoms, 22 bands, 460 irreducible k-points): 6 s on 4 vCPUs (AMD EPYC).", "Together these used 10 vCPU-hours."]}}